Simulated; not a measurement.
{"formula": "Ti3Fe8In", "space_group": "R3m", "property": "electric field gradients and quadrupole couplings", "method": {"name": "r²SCAN", "program": "dft", "known_error": "In our tests on 74 crystals, none a known magnet or with a U, 83 quadrupole couplings lay typically 10% from the measured ones, but small ones can be far off, and in four salts with nearly degenerate d orbitals Fe's Mössbauer splittings were mostly 1.6 to 3 times too large."}, "notes": ["The gradients are for atoms at rest. Vzz is the tensor's principal value of largest size. A coupling is the size of eQVzz/h, for the isotope's tabulated quadrupole moment Q (Stone, IAEA, INDC(NDS)-0833, 2021). A site's number counts its element's sites in the structure's order.", "Spin–orbit coupling is left out, which can move the gradients at and beside In. In our tests it moved some heavy elements' by next to nothing, and Bi's in Bi₂Se₃ by over half.", "The gradients are those of the magnetic state, whose order, uneven filling of the orbitals or slight distortion can give a site a gradient or an asymmetry that the structure's symmetry forbids. Where it makes a site's atoms differ, the largest is given. An NQR line leaves out the hyperfine field of that order, which would split it.", "The remaining notes are on the crystal's structure and ground state.", "r²SCAN puts the magnetic metals Cr, Fe and Co too low in energy beside many of their compounds, so one that has been made can seem unstable, most of all where that element is among its competing phases.", "r²SCAN can give a metal moments that are too large, or that the real one lacks, and can choose the wrong order."], "caution": "Some of these results are doubtful; see the notes after them.", "values": {"sites": {"Ti1": {"Vzz_1e21_V_per_m2": -0.32, "asymmetry": 0.0, "isotope": "49Ti", "quadrupole_coupling_size_MHz": 1.94, "highest_NQR_line_MHz": 0.416}, "Ti2": {"Vzz_1e21_V_per_m2": -0.54, "asymmetry": 0.0, "isotope": "49Ti", "quadrupole_coupling_size_MHz": 3.23, "highest_NQR_line_MHz": 0.692}, "Ti3": {"Vzz_1e21_V_per_m2": 0.59, "asymmetry": 0.0, "isotope": "49Ti", "quadrupole_coupling_size_MHz": 3.5, "highest_NQR_line_MHz": 0.75}, "Fe1": {"Vzz_1e21_V_per_m2": -8.19, "asymmetry": 0.0}, "Fe2": {"Vzz_1e21_V_per_m2": -7.49, "asymmetry": 0.0}, "Fe3": {"Vzz_1e21_V_per_m2": -7.63, "asymmetry": 0.12}, "Fe4": {"Vzz_1e21_V_per_m2": -7.93, "asymmetry": 0.17}, "In": {"Vzz_1e21_V_per_m2": 1.23, "asymmetry": 0.0, "Vzz_axis": "along c (towards a neighbouring Ti)", "isotope": "115In", "quadrupole_coupling_size_MHz": 23.0, "highest_NQR_line_MHz": 3.83}}}, "structure": {"cell": {"a": 4.86, "c": 23.892}, "sites": [["Ti", "3a", 0, 0, 0], ["Ti", "3a", 0, 0, 0.1251], ["Ti", "3a", 0, 0, 0.4999], ["Fe", "3a", 0, 0, 0.3123], ["Fe", "3a", 0, 0, 0.8118], ["Fe", "9b", 0.1661, 0.8339, 0.3966], ["Fe", "9b", 0.1677, 0.8323, 0.8941], ["In", "3a", 0, 0, 0.6248]], "relaxed_in": "r²SCAN", "starting_structure": "a guess, made by putting other elements into a structure that a learned potential had relaxed, and scaling its cell"}, "ground_state": {"method": "r²SCAN", "program": "dft", "energy_above_hull_meV_per_atom": 9, "magnetic_order": "ferrimagnetic"}, "notes_on_the_results": {"notes": ["At In, a coarser mesh of k-points changes the gradient by 5%.", "By Löwdin's projections, In's p orbital along the axis of Vzz holds 0.96 electrons, and the two across it 0.97 each on average. These counts move charge from anions to cations, so they compare only between sites with like neighbours, and to about 0.03 electron. In our tests an imbalance of under 0.2 electron followed the gradient poorly.", "At Ti1, Ti2, Ti3, Fe1, Fe2, Fe3 and Fe4, a coarser mesh of k-points may change the gradient by up to a quarter, or by 0.04 × 10²¹ V/m² where it is small."]}, "run_times": {"this_property": ["r²SCAN single point with electric field gradients, 2 runs (12 atoms, spin-polarised): 44 s (500 k-points) and 1.9 min (1,323 k-points) on 16 vCPUs.", "r²SCAN single point (12 atoms, 500 k-points, spin-polarised): 42 s on 16 vCPUs (AMD EPYC).", "Together these used 53 vCPU-minutes."]}}